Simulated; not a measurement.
{"formula": "C17H14O4", "space_group": "P-1", "property": "effective masses", "method": {"name": "r²SCAN+rVV10 without spin–orbit coupling or phonons, as the bare bands' conductivity masses, averaged over each edge's carriers at 300 K", "program": "The DFT code and BoltzTraP2 26.3.1"}, "notes": ["A carrier's mass is the harmonic mean over directions.", "The distance to the next band is the least at one k-point, among the states within 0.1 eV of the edge.", "A density-of-states mass gives the effective density of states at 300 K, and can lie under the conductivity mass where a band isn't parabolic.", "Values are capped at 50 mₑ. A heavier mass is only rough, and the interpolation's noise can make it far too light.", "Coordinates of k are in the reciprocal axes of the conventional cell."], "caution": "Some of these results are doubtful; see the notes after them.", "structure": {"cell": {"a": 6.07, "b": 7.194, "c": 14.255, "alpha": 87.57, "beta": 88.35, "gamma": 79.55}, "sites": [["C", "2i", 0.0114, 0.0861, 0.2267], ["C", "2i", 0.0377, 0.2697, 0.1808], ["C", "2i", 0.0705, 0.6237, 0.097], ["C", "2i", 0.1351, 0.4103, 0.8655], ["C", "2i", 0.1507, 0.5851, 0.8253], ["C", "2i", 0.2082, 0.7827, 0.2927], ["C", "2i", 0.2134, 0.9623, 0.262], ["C", "2i", 0.2426, 0.3069, 0.1445], ["C", "2i", 0.2374, 0.4229, 0.5984], ["C", "2i", 0.2402, 0.9138, 0.5426], ["C", "2i", 0.2599, 0.4811, 0.1022], ["C", "2i", 0.2762, 0.8418, 0.0223], ["C", "2i", 0.2707, 0.6061, 0.5824], ["C", "2i", 0.358, 0.4602, 0.354], ["C", "2i", 0.3892, 0.6486, 0.3344], ["C", "2i", 0.4093, 0.2972, 0.6419], ["C", "2i", 0.4687, 0.6627, 0.6054], ["H", "2i", 0.0508, 0.7332, 0.2853], ["H", "2i", 0.0859, 0.3787, 0.5769], ["H", "2i", 0.1468, 1.0169, 0.5901], ["H", "2i", 0.2033, 0.4154, 0.3371], ["H", "2i", 0.2367, 0.9872, 0.9953], ["H", "2i", 0.2772, 0.2949, 0.8665], ["H", "2i", 0.2538, 0.9713, 0.4712], ["H", "2i", 0.3086, 0.6117, 0.7951], ["H", "2i", 0.3407, 0.7493, 0.9653], ["H", "2i", 0.3668, 0.0192, 0.264], ["H", "2i", 0.3926, 0.1991, 0.1494], ["H", "2i", 0.3989, 0.8287, 0.078], ["H", "2i", 0.4204, 0.5067, 0.0751], ["H", "2i", 0.3859, 0.1539, 0.6585], ["O", "2i", 0.0698, 0.798, 0.0587], ["O", "2i", 0.1287, 0.7532, 0.542], ["O", "2i", 0.1772, 0.9556, 0.7628], ["O", "2i", 0.46, 0.8478, 0.5781]], "relaxed_in": "r²SCAN+rVV10", "starting_structure": "a measured one from the Crystallography Open Database"}, "values": {"electron_mass_mₑ": 2.6, "electron_masses_by_direction_mₑ": {"at 8° from the normal to the ac plane": 1.1, "at 8° from [101]": 5.5, "at 28° from the normal to the bc plane": 34}, "electron_density_of_states_mass_mₑ": 3.9, "effective_density_of_conduction_states_at_300_K_per_cm3": 1.9e+20, "conduction_bottom_at": "zone-boundary point k = (0.5, 0, 0.5)", "distance_to_the_next_conduction_band_eV": 0.06, "hole_mass_mₑ": 35, "hole_masses_by_direction_mₑ": {"at 9° from the normal to the ac plane": 14, "at 3° from [101]": "over 50", "at 21° from the normal to the bc plane": "over 50"}, "hole_density_of_states_mass_mₑ": 14, "effective_density_of_valence_states_at_300_K_per_cm3": 1.3e+21, "valence_top_at": "near k = (0.23, 0.5, −0.21)", "distance_to_the_next_valence_band_eV": 0.19}, "ground_state": {"method": "r²SCAN+rVV10", "program": "dft", "energy_above_hull_meV_per_atom": 249, "magnetic_order": "none"}, "notes_on_the_results": {"notes": ["Holes, whose edge lies at a point near k = (0.23, 0.5, −0.21): 14.3 mₑ at 9° from the normal to the ac plane, 66 at 3° from [101] and 1300 at 21° from the normal to the bc plane, with a harmonic mean of 35.0. Their density-of-states mass, with all bands and valleys, is 13.6 mₑ. At the edge's own wavevector, the next band lies 0.32 eV lower. Among the states within 0.1 eV of the edge, that vertical distance falls to about 0.19 eV.", "HSE06 puts the valence top at zone-boundary point k = (0, 0.5, 0), so the holes' masses may differ from these.", "The remaining notes are on the crystal's structure and ground state.", "Its volume ends 8% smaller than in the measured structure from which it began. The calculation leaves out thermal and zero-point expansion.", "In our tests on crystals of molecules, so narrow a gap in r²SCAN+rVV10 was typically 25 to 40% narrower than HSE06's, which may itself be too narrow."], "on_the_method": {"known_error": "We have no test on crystals of molecules or on bands as narrow as its holes', whose masses depend strongly on the functional, and whose real carriers often hop as small polarons."}}, "run_times": {"this_property": ["r²SCAN+rVV10 single point with band energies, 6 runs (70 atoms, 16 k-points): from 5 s (bands at 1 k-point) to 1.9 min (bands at 320 k-points) on 16 vCPUs, summing to 7.1 min.", "BoltzTraP2, band interpolation and Boltzmann transport (70 atoms, 4 bands, 573 irreducible k-points): 5 s on 4 vCPUs (AMD EPYC).", "Together these used 1.9 vCPU-hours."]}}